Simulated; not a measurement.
{"fragment": "PF3", "formula": "PF3", "covered_by": "Al(CH3)*, 4 in the cell, or 4.0 a nm²", "face": "RhAl(110)", "about": "Part of a network of reactions for the thermal atomic layer deposition of RhAl on itself. The slab was cut from the crystal at rev-vdW-DF2's lattice (a = 2.990 Å), and is 6.4 Å thick, with its lowest 50% of atoms held and Al and Rh outermost. In rev-vdW-DF2 it had the lowest surface energy of 8 endings of 5 low-index faces that aren't polar, each in its smallest cell, at chemical potentials midway between those of the film's equilibria with its two neighbouring solids. In rev-vdW-DF2's tests of this slab with Cl, CO and an adatom, a finer k-mesh than the energies' moved an energy of adsorption by up to 0.04 eV (2.3%), a wider cell (where the site was the same) by 0.009 eV (0.5%), and more held layers by 0.06 eV (3.7%), where the percentages are of those energies' mean size.", "method": "Plane-wave PAW DFT in our DFT code. rev-vdW-DF2 made the structures and vibrations, from starts that learned potentials proposed, and r²SCAN+rVV10, optB88-vdW and RPBE are single points on those structures. optB88-vdW is close kin to rev-vdW-DF2, so their agreement shows little. RPBE has no dispersion, so it binds large fragments too weakly, to the slab and to each other. A star marks what is adsorbed. Energies are electronic, with no zero-point energy unless they say so. PET-MAD ran with D3 dispersion. The slab is Al32Rh32, with its lowest 32 atoms held, in a cell of 1.01 nm² by 25 Å, with a dipole correction. Its k-mesh is 2×2 shifted for structures and 3×3 for energies, which are extrapolated from a Gaussian smearing of 0.2 eV. Each energy had a search for lower electronic states. rev-vdW-DF2's also tested for a magnet, and the other methods have spin only where it found one. In a bond or a structure the slab's atoms are marked (s) and the layer's (l), and z is from the slab's highest atom under the layer alone. Atoms count as bonded within 1.22 times the sum of their covalent radii plus 0.1 Å, and hollows of different stacking aren't told apart. Wavenumbers are with the slab held still, so by the reduced mass the stretch of a bond to one of its atoms is too low, by up to about half where that atom is much the lighter. The layer is held still too, so the stretch of a heavy atom's bond to one of its light atoms can be several times too low. The layer's copies are spectators, and whatever the equation names is added to them. Every structure has that same count, which stay whole on the slab but are arranged anew, and its energy is taken against the layer alone, as its own search arranged it, which needn't be the lowest way. What is added can squeeze the spectators into the rest of a small cell, which can cost more than on a wide face at this coverage. Only a metal atom that is added, bare or in a complex, may bond to spectators, and not if one of its ligands is their like. Any other bond to one counts as another species, and so as another step. Whether such a layer would form, or last at a process's temperature, isn't tested here.", "the_layer_alone_in_rev-vdW-DF2": {"copies_by_their_bonds": {"Al to 2 Al and 2 Rh": 4}}, "known_errors": ["Against 9 binding energies of H, O and small molecules on Ru, Rh and Ir, derived from measurements, the mean absolute error was 0.33 eV (29% of the mean size) in rev-vdW-DF2, 0.49 (43%) in r²SCAN+rVV10, 0.33 (29%) in optB88-vdW and 0.29 (25%) in RPBE. In rev-vdW-DF2, all of them were too strong. RPBE's error is mostly that of NH₃ and two alkanes, which it binds too weakly or not at all. In rev-vdW-DF2, 7 differences between them of over 0.2 eV (0.61 on average) were 25% off, and 100% had the right sign. So rev-vdW-DF2 missed our pass mark (0.2 eV and 25%, with differences under 50% off and 85% right in sign). Trends between faces are barely tested. No measured case had a halogen, a precursor or a large ligand, or was on Mo or a compound.", "That check is of clean faces. Among spectators only two values were checked, water's binding among O on Ru and CO's barrier to burning among O on Rh (with 0.44 of a layer, against the measured 0.5), and the mean absolute error was 0.18 eV (20% of the mean size) in rev-vdW-DF2, 0.33 (37%) in r²SCAN+rVV10, 0.18 (21%) in optB88-vdW and 0.27 (30%) in RPBE. These are too few for a pass.", "A lower arrangement may exist. A fragment that is no step's reactant has seldom had such a start.", "Of 161 random states and tops on covered faces, a search twice as long from another seed found one lower by over 0.1 eV for 29 (18%), by 1.12 eV at most, and only a higher one for 25. It found one for 1 of the 2 that had none.", "In 14 random cases with no spin in the narrower cells, VASP's r²SCAN+rVV10 gave the saddles' heights over their two ends within 0.008 eV of this program's on average (1.0% of their mean size), and 0.04 eV at worst."], "search": "The learned potential PET-MAD relaxed 72 starts, and then 32 changes to the lowest. Some were set aside, as it bonded to a spectator (13 starts); it broke up (1 start). Another learned potential relaxed the lowest again. DFT relaxed 4 of the proposed structures.", "reaction": "PF3(g) → PF3*", "its_energy_eV": {"covered": {"rev-vdW-DF2": -1.78, "r²SCAN+rVV10": -2.19, "optB88-vdW": -1.76, "RPBE": -0.97, "range": "1.22 eV, 73% of their mean size (0.43 eV without RPBE)", "signs": "agree"}, "clean": {"rev-vdW-DF2": -1.74, "r²SCAN+rVV10": -2.14, "optB88-vdW": -1.7, "RPBE": -1.19}}, "rise_from_the_clean_face_eV": {"rev-vdW-DF2": -0.04, "r²SCAN+rVV10": -0.05, "optB88-vdW": -0.06, "RPBE": 0.22, "range": "0.28 eV, of values near zero (0.02 eV without RPBE)", "signs": "differ, but only by RPBE's"}, "in_rev-vdW-DF2": {"bonded": "P to 1 Rh", "bonded_on_the_clean_face": "P to 1 Rh", "bonds_to_the_slab_Å": {"P2–Rh(s)": [2.16]}, "own_bonds_Å": {"F1–P2": 1.6, "P2–F3": 1.59, "P2–F4": 1.6}, "bader_charge_e": -0.14, "bader_charges_e": {"F1": -0.82, "P2": 2.31, "F3": -0.81, "F4": -0.82}, "work_function_eV": {"the_layer_alone": 4.25, "with_it": 4.39}, "wavenumbers_cm-1": "30 61 65 192 196 208 347 352 493 750 757 788", "to_the_nearest_spectators_Å": ["F4–Al(l) 3.26", "F1–Al(l) 3.33", "F3–Al(l) 3.43"], "structure_Å": "F1 0.00 0.00 2.92; P2 1.39 -0.08 2.12; F3 2.15 0.95 3.06; F4 1.92 -1.39 2.89; Rh(s) 1.46 0.05 -0.03; Al(l) 4.03 -3.62 1.79; Al(l) -2.87 1.25 1.79; Al(l) 3.94 3.61 1.81"}, "run_times": ["a search for a fragment's layers with the learned potential PET-MAD (124 atoms): 4,062 s on 16 vCPUs (AMD EPYC).", "anneals by molecular dynamics, and relaxations with a learned potential, and not DFT (84 atoms): 36 s on one shared H100.", "relaxations with a learned potential, and not DFT, 2 runs (84 to 88 atoms): 1 s each on one shared H100.", "rev-vdW-DF2 relaxation of a slab in our DFT code, 8 runs (84 to 88 atoms): 110 to 300 s each on 16 vCPUs (AMD EPYC, Intel Xeon).", "rev-vdW-DF2 single point on a slab in our DFT code, with a search for lower electronic states, 3 runs (84 to 88 atoms): 19 to 442 s each on 16 vCPUs (AMD EPYC, Intel Xeon).", "a search for a fragment's poses with the learned potential PET-MAD (68 atoms): 259 s on 16 vCPUs (AMD EPYC).", "a search for a fragment's poses among spectators with the learned potential PET-MAD (88 atoms): 343 s on 16 vCPUs (AMD EPYC).", "r²SCAN+rVV10 single point on a slab in our DFT code, with a search for lower electronic states, 2 runs (84 to 88 atoms): 134 to 250 s each on 16 vCPUs (AMD EPYC, Intel Xeon).", "optB88-vdW single point on a slab in our DFT code, with a search for lower electronic states, 2 runs (84 to 88 atoms): 39 to 42 s each on 16 vCPUs (AMD EPYC).", "RPBE single point on a slab in our DFT code, with a search for lower electronic states, 2 runs (84 to 88 atoms): 28 to 48 s each on 16 vCPUs (AMD EPYC).", "rev-vdW-DF2 force constants of an adsorbate by finite differences in our DFT code (88 atoms): 311 s on 16 vCPUs (AMD EPYC)."]}